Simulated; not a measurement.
{"formula": "FeSi", "space_group": "P2_13", "property": "the electronic and static permittivities, Born charges and optical vibrations at Γ", "method": {"name": "the dielectric response, starting from the crystal as relaxed in revPBE+D3", "program": "our DFT code", "as_run": ["Our DFT code calculated the response to a field and the vibrations at Γ by perturbation theory in revPBE+D3, for the relaxed crystal. The k-mesh may be coarse for the vibrations. It wasn't refined further, since a small error in their forces would change the static permittivity by under 4%."], "in_general": "Perturbation theory gives the electronic permittivity and, except in most magnets, the Born charges. Where it can't take the ground state's functional, another stands in. Harmonic vibrations give the ions' part. Against measurements, r²SCAN's electronic permittivity was typically 5% off (HSE06's 2%), at worst 31% high or 66% low, and the top frequency 3%. Across 120 crystals, r²SCAN's static permittivity was typically 4% off below 20, and 21% above. Our DFT code gives the electrons' response and force constants. A repeat uses VASP. Our own scripts take slopes where runs give only forces or Berry phases, impose symmetry and sum rules, find the modes, and apply Gonze and Lee's formulas.", "caveats": ["In our tests r²SCAN's ε∞ was 7% above measurement in GaAs, but 29% in Cu₂O, whose band edge has d states."]}, "notes": ["Our DFT code calculated the response to a field and the vibrations at Γ by perturbation theory in revPBE+D3, for the relaxed crystal. The k-mesh may be coarse for the vibrations. It wasn't refined further, since a small error in their forces would change the static permittivity by under 4%."], "caution": "Some of these results are doubtful; see the notes after them.", "values": {"electronic_permittivity": null, "static_permittivity": null, "refractive_index": null, "birefringence": null, "lowest_optical_vibration_at_Γ_in_cm⁻¹": null, "highest_vibration_at_Γ_without_the_longitudinal_shift_in_cm⁻¹": null, "highest_vibration_at_Γ_with_the_longitudinal_shift_in_cm⁻¹": null}, "structure": {"cell": {"a": 4.377}, "sites": [["Fe", "4a", 0.1117, 0.1117, 0.1117], ["Si", "4a", 0.4082, 0.4082, 0.4082]], "relaxed_in": "revPBE+D3", "starting_structure": "a calculated one from the Materials Project"}, "notes_on_the_results": {"notes": ["This tool's values are printed only as calculated, and are too unsure to count as results. In revPBE+D3 the least direct gap is only 0.18 eV, which is under the limit that we set for relying on the response to a field.", "Electronic permittivity ε∞, with the ions held: 73.96. Well below the gap and above the vibrations, the mean gives a refractive index of 8.600. In revPBE+D3, whose gaps are usually too narrow, the least direct gap is only 0.18 eV, so the index and the figures that follow from it may be too large. In our tests r²SCAN's ε∞ was 7% above measurement in GaAs, but 29% in Cu₂O, whose band edge has d states.", "Born charges in e, as means over directions: Fe −4.39, Si +4.39.", "Static permittivity, with the ions free and the cell held: 92.8. Of the 18.8 that the ions add to the mean, 8.82 comes from the vibration at 371 cm⁻¹ (kinetic energy 51% Si and 49% Fe), 5.71 from that at 251 cm⁻¹ (66% Fe and 34% Si) and 2.48 from that at 501 cm⁻¹ (81% Si and 19% Fe). The polar vibrations' mean frequency, weighted by what each adds and taken over inverse squares, is 327 cm⁻¹.", "Optical vibrations at Γ, without the longitudinal shift, in cm⁻¹: 222 (×2), 251* (×3), 264, 315* (×3), 371 (×2), 371* (×3), 397* (×3), 431, 501* (×3). Those marked * are infrared-active. The lowest one's kinetic energy is 58% Fe and 42% Si, and the highest one's 81% Si and 19% Fe. With the field that a long polar wave brings, the highest frequency in any direction is 511 cm⁻¹."], "on_the_method": {"caveats": ["This tool's values are printed only as calculated, and are too unsure to count as results.", "In revPBE+D3, whose gaps are usually too narrow, the least direct gap is only 0.18 eV, so the index and the figures that follow from it may be too large."]}}, "run_times": {"this_calculation": ["Our DFT code, revPBE+D3 DFPT Γ-point phonons, permittivity and Born charges with their ground state (8 atoms, 432 k-points, 1,600-point k-mesh for the field's response in a reduced basis): 5.7 min on 16 vCPUs (Intel Xeon)."]}}